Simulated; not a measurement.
{"step": "CH3CCHCCH2* → CH2CCHCCH2* + H*", "face": "NiAl(110)", "about": "Part of a network of reactions for the thermal atomic layer deposition of NiAl on itself. The slab was cut from the crystal at rev-vdW-DF2's lattice (a = 2.881 Å), and is 6.2 Å thick, with its lowest 50% of atoms held and Al and Ni outermost. In rev-vdW-DF2 it had the lowest surface energy of 8 endings of 5 low-index faces that aren't polar, each in its smallest cell, at chemical potentials midway between those of the film's equilibria with its two neighbouring solids. In rev-vdW-DF2's tests of this slab with Cl, CO and an adatom, a finer k-mesh than the energies' moved an energy of adsorption by up to 0.02 eV (1.2%), a wider cell (where the site was the same) by 0.01 eV (1.1%), and more held layers by 0.04 eV (2.9%), where the percentages are of those energies' mean size.", "method": "Plane-wave PAW DFT in our DFT code. rev-vdW-DF2 made the structures and vibrations, from starts that learned potentials proposed, and r²SCAN+rVV10, optB88-vdW and RPBE are single points on those structures. optB88-vdW is close kin to rev-vdW-DF2, so their agreement shows little, and RPBE has no dispersion, so it binds large fragments too weakly. A star marks what is adsorbed. Each fragment is alone in its cell on a clean face, where a film that grows is crowded and rough. Energies are electronic, with no zero-point energy unless they say so. The slab is Al32Ni32, with its lowest 32 atoms held, in a cell of 0.94 nm² by 22.5 Å, with a dipole correction. Its k-mesh is 2×2 shifted for structures and 3×3 for energies, which are extrapolated from a Gaussian smearing of 0.2 eV. Each energy had a search for lower electronic states. rev-vdW-DF2's also tested for a magnet, and the other methods have spin only where it found one. Wavenumbers are with the slab held still, so by the reduced mass the stretch of a bond to one of its atoms is too low, by up to about half where that atom is much the lighter. Reactants and products are each at their lowest found, and apart, from runs that aren't among those timed here. Atoms count as bonded within 1.22 times the sum of their covalent radii plus 0.1 Å, and hollows of different stacking aren't told apart.", "search": "The learned potential PET-MAD began 18 scans and 40 guesses with the bonds half made, and refined the lowest, which it also tried at 24 other places. Another learned potential climbed from 32 copies of the lowest tops. DFT tried 2 of the lowest paths, and a lower one may exist. Moves between sites and conformers are taken to be faster than the step. One calculator jumped between all these structures, which is the likely cause of any warning on its trajectory's energy.", "known_errors": ["Against 15 barriers of small molecules on Ru, Rh, Ir and NiAl, derived from measurements (three are those of functionals that match molecular beams, one of them RPBE), the mean absolute error was 0.41 eV (46% of the mean size) in rev-vdW-DF2, 0.50 (55%) in r²SCAN+rVV10, 0.35 (39%) in optB88-vdW and 0.16 (18%) in RPBE. On average rev-vdW-DF2 put the 7 from the gas 0.56 eV (77%) too low, the 5 splittings on the surface 0.29 eV (31%) too low and the 3 recombinations 0.28 eV (22%) too high. In rev-vdW-DF2, 29 differences between them of over 0.2 eV (0.87 on average) were 58% off, and 86% had the right sign. So rev-vdW-DF2 missed our pass mark (0.2 eV and 25%, with differences under 50% off and 85% right in sign). RPBE met it. Trends between faces are barely tested. No measured case had a halogen, a precursor or a large ligand, or was on Mo or a silicide.", "A random 162 steps were searched again on PET-MAD alone, about three times as hard and from another seed. In rev-vdW-DF2 its top was over 0.1 eV lower (about 14% of a typical barrier) in 24, and that much higher in 11. Only 10 of the lower ones were converged saddles that lead to the products, and those were at most 0.5 eV lower.", "As a test of the program alone, VASP made r²SCAN+rVV10 single points on the same structures for 1099 steps of smaller fragments without spin. Its barriers differed from our DFT code's by a mean 0.004 eV (0.6% of their mean size), and by at most 0.03."], "outcome": "The top is a saddle that was converged on DFT's forces, with a negative curvature along its mode. DFT relaxations from its two sides gave the structures before and after it. Those could stop at 0.05 eV/Å, so either may be a shelf and no true minimum.", "top_above_the_reactants_eV": {"rev-vdW-DF2": 0.7, "r²SCAN+rVV10": 0.65, "optB88-vdW": 0.79, "RPBE": 0.84, "range": "0.19 eV, 26% of their mean size (0.14 eV without RPBE)"}, "reaction_energy_eV": {"rev-vdW-DF2": 0.15, "r²SCAN+rVV10": 0.03, "optB88-vdW": 0.23, "RPBE": 0.3, "range": "0.27 eV, 152% of their mean size (0.20 eV without RPBE)", "signs": "too near zero to tell"}, "rates": {"about": "By transition-state theory, at kT/h over the highest in free energy of the top and the two sides, with no tunnelling, diffusion or count of equivalent paths. Where two fragments meet, a constant is per site, and is to be multiplied by both coverages. The adsorbate's atoms vibrate harmonically on a rigid slab, with imaginary modes and those under 50 cm⁻¹ raised to that, which understates the entropy of what is loosely bound.", "°C": [200, 300, 400], "forward": {"rev-vdW-DF2_zero_point_change_to_the_top_eV": -0.15, "rev-vdW-DF2_prefactor_over_the_top_at_300_°C_per_s": "3.7e+12", "log10_rate_constant_per_s": {"rev-vdW-DF2": [6.6, 7.7, 8.5], "r²SCAN+rVV10": [7.2, 8.2, 8.9], "optB88-vdW": [5.7, 6.9, 7.8], "RPBE": [5.2, 6.5, 7.4], "range": [2.0, 1.7, 1.5], "range_without_RPBE": [1.5, 1.3, 1.1]}}, "backward": {"rev-vdW-DF2_zero_point_change_to_the_top_eV": -0.01, "rev-vdW-DF2_prefactor_over_the_top_at_300_°C_per_s": "1.0e+13", "log10_rate_constant_per_s": {"rev-vdW-DF2": [7.1, 8.2, 8.9], "r²SCAN+rVV10": [6.5, 7.7, 8.5], "optB88-vdW": [7.1, 8.1, 8.9], "RPBE": [7.3, 8.3, 9.1], "range": [0.8, 0.6, 0.6], "range_without_RPBE": [0.6, 0.5, 0.4]}}}, "in_rev-vdW-DF2": {"apart": {"CH3CCHCCH2*": "C to 1 Ni (×2); C to 1 Al and 1 Ni (×2)", "CH2CCHCCH2*": "C to 1 Ni (×3); C to 1 Al and 1 Ni (×2)", "H*": "H to 1 Al and 2 Ni"}, "along_the_path": {"before": {"eV_against_the_top_on_the_structures_mesh": -0.73, "parting_C8–H11_Å": 1.1, "bonded": "C to 1 Ni (×2); C to 1 Al and 1 Ni (×2)"}, "top": {"eV_against_the_top_on_the_structures_mesh": 0.0, "parting_C8–H11_Å": 1.71, "bonded": "C to 1 Ni (×3); C to 1 Al and 2 Ni; C to 1 Al and 1 Ni; H to 1 Ni"}, "after": {"eV_against_the_top_on_the_structures_mesh": -0.38, "parting_C8–H11_Å": 2.47, "bonded": "C to 1 Ni (×3); C to 1 Al and 1 Ni (×2); H to 1 Al and 2 Ni"}}, "at_the_top": {"bonds_to_the_slab_Å": {"C1–Ni(s)": [2.06], "C4–Al(s)": [2.0], "C4–Ni(s)": [2.32, 2.35], "C5–Ni(s)": [2.04], "C7–Al(s)": [2.0], "C7–Ni(s)": [2.27], "C8–Ni(s)": [2.12], "H11–Ni(s)": [1.53]}, "own_bonds_Å": {"C1–C4": 1.44, "C4–C5": 1.44, "C5–C7": 1.44, "C7–C8": 1.45}, "bader_charge_e": -1.93, "bader_charges_e": {"C1": -0.16, "C4": -0.69, "C5": -0.12, "C7": -0.69, "C8": -0.13}, "work_function_eV": {"clean": 4.89, "with_it": 4.31}, "d_band_centre_of_the_bonded_atoms_when_clean_eV": -1.53, "largest_move_of_a_slab_atom_Å": 0.27, "wavenumbers_cm-1": "763i 110 184 202 276 305 337 357 400 453 479 516 547 677 806 858 898 946 1007 1053 1101 1157 1202 1233 1344 1423 1432 1744 2932 2944 2951 3031 3039", "structure_Å": "C1 0.00 0.00 1.96; H2 0.70 -0.54 2.61; H3 -0.14 1.04 2.29; C4 -1.16 -0.70 1.47; C5 -1.42 -2.06 1.86; H6 -0.79 -2.51 2.64; C7 -2.62 -2.77 1.49; C8 -2.91 -4.05 2.10; H9 -2.18 -4.42 2.84; H10 -3.94 -4.23 2.42; H11 -2.78 -5.55 1.29; Ni(s) 0.47 0.05 -0.04; Al(s) -2.24 0.21 0.07; Ni(s) -1.08 -2.38 -0.13; Al(s) -3.87 -2.12 0.07; Ni(s) -2.81 -4.64 0.06"}}, "run_times": ["a search for a fragment's poses with the learned potential PET-MAD (75 atoms): 400 s on 16 vCPUs (AMD EPYC).", "a search for a step's saddles with the learned potential PET-MAD (75 atoms): 389 s on 16 vCPUs (AMD EPYC).", "rev-vdW-DF2 search for a saddle and its ends in our DFT code, with the learned potential PET-MAD choosing the steps (75 atoms): 323 s on 16 vCPUs (AMD EPYC).", "rev-vdW-DF2 relaxation of a slab in our DFT code (64 atoms): 23 s on 16 vCPUs (AMD EPYC).", "rev-vdW-DF2 single point on a slab in our DFT code, with a search for lower electronic states, 3 runs (64 to 75 atoms): 11 to 189 s each on 16 vCPUs (AMD EPYC).", "r²SCAN+rVV10 single point on a slab in our DFT code, with a search for lower electronic states, 2 runs (64 to 75 atoms): 71 to 107 s each on 16 vCPUs (AMD EPYC).", "optB88-vdW single point on a slab in our DFT code, with a search for lower electronic states, 2 runs (64 to 75 atoms): 18 to 35 s each on 16 vCPUs (AMD EPYC).", "RPBE single point on a slab in our DFT code, with a search for lower electronic states, 2 runs (64 to 75 atoms): 17 to 31 s each on 16 vCPUs (AMD EPYC).", "searches for saddles and their ends with a learned potential, and not DFT (75 atoms): 13 s on one shared H100.", "rev-vdW-DF2 force constants of an adsorbate by finite differences in our DFT code, 2 runs (75 atoms): 339 to 347 s each on 16 vCPUs (AMD EPYC)."]}